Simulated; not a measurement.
{"material": "amorphous SiO₂/largely crystalline HfO₂ with an oxide layer of 50% Dy and 50% P", "family": "dipole layers between amorphous silica and largely crystalline hafnia", "design": {"dopant": "Dy", "codopant": "P", "share": 50}, "added_cations_1e14_per_cm2": {"Dy": 3.63, "P": 3.63}, "method": "Learned potentials made this structure. NEP89 quenched the two films, and PET-MAD relaxed them, and then, with every mass set to 25 u, melted the middle of the stack at 5000 K, held it at 3200 K for 4.5 ps, cooled it to 1400 K in 9 ps and then to 100 K, and relaxed it. r²SCAN in our DFT code at 500 eV (PAW, Γ point, dipole correction) then relaxed it for up to 12 steps, towards 0.12 eV/Å. Atoms tagged 0 stayed where the potentials put them, and those tagged 2 moved as one body. The undoped stacks' and crystalline oxides' values were calculated beforehand in our DFT code, with the same PAW files. A threshold shift is the vacuum step of a blank, which is the same stack with a layer of HfO₂, less this stack's. The learned potential is poor for open 4f shells, so it melted Y in place of Dy, and only the DFT relaxation tells the two apart. There Dy is trivalent, with its 4f electrons held in the core, so their levels are left out of the gap. In trials with P alone, no chain of bonds joined the silica to the hafnia in 3 of 16 cells. The shift of such a cell is that of two separate faces with the oxide between them, and not of a bonded gate stack.", "check_against_measurements": "This method missed its check: for six elements, differences between mean shifts were 0.32 V off, where 0.25 was allowed and predicting no change gives 0.44. That supports a large change's direction, and not its size. The other quantities are unchecked. Measured with Dy alone, in other stacks: about −0.25 V from a 1 nm cap, of which an unknown share reached the interface (Van Elshocht et al., Journal of Vacuum Science and Technology B 27, 209, 2009). No measured shift was compared for P.", "limits": "There is no silicon channel, gate metal or fixed charge, and the layer was put at the interface by hand. The potentials have no explicit long-range electrostatics. PET-MAD's energies favour large dipoles more than r²SCAN's do, so it probably exaggerates differences between layers. The slab's free faces can set its gap. The melt's height is fixed by an assumed volume for each oxide, which the added thickness mostly repeats.", "note": "This is one small glass. Its step scatters from glass to glass by 0.6 to 1.2 V, depending on the layer, so only the mean of many is a prediction. A state's shares are as our DFT code divides it among the atoms, and another division would give other shares.", "caution": "Some of these results are doubtful; see the notes after them.", "zero_of_the_shifts": "The blank only adds HfO₂ to HfO₂, which should shift nothing, yet its vacuum step lies 0.26 ± 0.05 V from that of the stack with no layer, for an unknown cause. So the zero of these shifts is unsure by about that much, and those from the blank were mostly more negative than the measured ones. This layer's mean shift is negative from the blank and positive from the stack with no layer, so the calculation doesn't show which way it moves a threshold.", "threshold_shift_of_all_cells_V": {"mean": -0.204, "standard_error": 0.08, "cells": 128, "mean_from_the_stack_with_no_layer": 0.061}, "r2SCAN": {"vacuum_step_hafnia_less_silica_eV": -0.401, "slab_gap_eV": 4.521, "highest_filled_state_shares": {"Si": 0.0, "O": 0.96, "Hf": 0.04, "P": 0.0, "Dy": 0.01}, "lowest_empty_state_shares": {"Si": 0.27, "O": 0.7, "Hf": 0.02, "P": 0.0, "Dy": 0.01}, "threshold_shift_V": -0.995, "largest_force_left_eV_per_angstrom": 0.103, "dopants": {"Dy": {"effective_coordination_number": 5.16, "oxygen_bond_angstrom": 2.233, "share_of_its_oxygens_on_Si": 0.14, "share_of_its_oxygens_on_Hf": 0.52}, "P": {"effective_coordination_number": 3.91, "oxygen_bond_angstrom": 1.534, "share_of_its_oxygens_on_Si": 0.25, "share_of_its_oxygens_on_Hf": 0.31}}, "Si_O_Si_bridges": 45, "oxygens_on_one_Si": 6, "O_O_bonds": 0}, "structure_from_the_learned_potentials": {"cell_angstrom": [10.5, 10.5, 30.0], "elements": "Si O O Si O O O O O O O O O O Si O O O O Si O Si O Si O O O Si O O Si O Si Si O O O O O Si O O Si Si Si Si Si O O O O O O Si Si O O O Si Si Si Si O O O O O O Si Si O O O O Hf O O Hf Hf O O Hf O O O O O Hf Hf O O Hf Hf O O Hf O O O O O Hf O O O Hf Hf Hf O O Hf O O O Hf O O O O O O O O Hf O Hf Hf Hf Hf O O O O O O O O Hf Hf Hf Hf O O O P Dy O O O O O Dy P O O O O P O P Dy Dy O O O O O O", "tags": "100111110011010010000000101011011001100100010100000110010011110011111001221221222221111112221121211121212221121212221122112211212111221212221111111111111111111111111111", "positions_angstrom": [[5.743, 5.13, 9.974], [6.033, 1.217, 6.442], [3.886, 8.082, 8.757], [3.281, 5.137, 11.963], [1.398, 1.929, 12.501], [10.178, 7.598, 10.905], [10.311, 10.293, 10.066], [6.252, 3.56, 10.094], [4.447, 2.524, 8.168], [1.002, 2.716, 5.405], [3.331, 3.526, 12.119], [7.98, 1.765, 11.327], [8.086, 0.843, 8.127], [1.775, 8.347, 9.989], [3.244, 1.565, 8.698], [6.092, 9.52, 7.974], [1.766, 5.756, 11.693], [9.304, 9.105, 8.176], [6.905, 5.936, 6.17], [1.547, 9.244, 6.008], [5.449, 5.414, 8.42], [9.769, 4.477, 8.637], [0.288, 3.91, 7.537], [2.596, 6.413, 6.132], [6.396, 0.083, 12.541], [10.462, 9.365, 5.729], [7.85, 9.896, 10.374], [6.982, 0.121, 7.144], [3.854, 5.73, 13.375], [4.368, 5.465, 10.788], [2.14, 1.703, 6.02], [9.513, 5.565, 11.99], [7.882, 5.768, 11.98], [4.805, 9.402, 8.945], [7.857, 9.764, 6.075], [8.881, 3.499, 9.618], [8.684, 6.41, 20.424], [8.753, 5.523, 7.947], [1.642, 5.239, 5.533], [2.863, 2.03, 11.767], [5.622, 3.816, 6.269], [9.032, 7.354, 6.113], [8.516, 5.862, 6.383], [7.794, 0.224, 11.767], [4.952, 2.414, 6.617], [10.323, 9.871, 13.529], [9.152, 8.893, 6.541], [4.192, 6.049, 6.112], [2.104, 0.169, 5.468], [2.278, 7.878, 5.426], [9.487, 4.816, 5.522], [2.688, 1.922, 10.162], [0.823, 9.405, 12.337], [5.515, 5.344, 6.785], [2.284, 7.912, 8.509], [5.086, 9.596, 10.531], [2.138, 6.531, 7.686], [2.01, 1.713, 7.656], [8.895, 10.271, 9.183], [0.511, 8.978, 10.786], [0.25, 6.06, 11.081], [7.712, 3.227, 10.725], [3.814, 0.082, 8.536], [1.738, 9.137, 7.612], [0.239, 5.292, 9.664], [8.904, 10.255, 12.842], [7.028, 5.989, 10.571], [3.868, 0.842, 12.207], [4.885, 10.056, 12.082], [0.465, 4.179, 5.947], [3.65, 2.209, 5.67], [4.628, 8.882, 13.109], [7.255, 10.071, 24.529], [2.007, 3.06, 24.546], [2.345, 8.292, 20.379], [2.007, 10.065, 24.534], [4.45, 6.557, 24.595], [7.437, 0.494, 17.128], [5.879, 3.06, 23.055], [9.694, 3.064, 24.592], [7.254, 3.068, 24.522], [0.634, 10.066, 23.062], [9.696, 6.568, 24.586], [3.427, 10.033, 20.672], [7.364, 6.751, 13.097], [3.533, 4.45, 18.608], [8.709, 10.142, 20.758], [7.55, 1.315, 20.462], [7.413, 4.85, 20.481], [2.006, 6.568, 24.545], [4.45, 3.055, 24.59], [0.636, 3.067, 23.071], [2.274, 4.768, 20.434], [10.111, 3.177, 17.089], [10.019, 4.815, 22.777], [10.15, 6.762, 19.036], [2.043, 8.313, 22.583], [0.906, 10.078, 20.91], [6.158, 10.146, 20.814], [1.641, 2.727, 14.925], [7.291, 8.315, 22.578], [4.881, 3.018, 19.311], [10.018, 8.316, 22.771], [9.532, 10.034, 16.981], [2.046, 4.818, 22.59], [8.549, 8.316, 24.16], [3.299, 1.308, 24.168], [10.22, 2.928, 19.199], [3.378, 6.471, 20.506], [7.293, 4.823, 22.573], [4.908, 9.975, 19.033], [4.45, 10.058, 24.593], [0.935, 4.643, 18.909], [9.696, 10.066, 24.586], [8.546, 1.315, 24.157], [7.29, 1.316, 22.571], [8.651, 3.182, 20.431], [6.262, 8.313, 18.994], [10.018, 1.319, 22.773], [4.763, 1.309, 22.771], [5.684, 10.148, 17.16], [6.38, 1.501, 18.794], [4.768, 4.812, 22.78], [3.298, 8.307, 24.168], [6.139, 3.012, 20.956], [7.53, 8.312, 20.483], [8.546, 4.815, 24.16], [2.374, 1.256, 20.475], [5.88, 10.061, 23.06], [3.783, 1.331, 18.892], [3.671, 8.401, 18.767], [8.972, 8.41, 19.076], [2.043, 1.32, 22.583], [4.766, 8.309, 22.777], [5.689, 4.218, 14.308], [7.256, 6.567, 24.539], [0.885, 3.034, 20.927], [0.637, 6.566, 23.068], [5.885, 6.562, 23.065], [3.302, 4.809, 24.173], [10.159, 10.066, 19.269], [6.184, 4.655, 18.928], [7.383, 1.668, 15.667], [0.852, 6.559, 20.796], [0.707, 2.115, 13.924], [1.999, 3.956, 16.812], [0.956, 1.319, 18.962], [3.605, 4.701, 15.657], [3.449, 3.062, 20.772], [10.076, 8.793, 14.732], [6.174, 6.537, 20.934], [7.718, 3.273, 14.36], [9.62, 4.641, 16.748], [0.412, 5.345, 16.324], [8.52, 4.69, 15.719], [9.634, 7.494, 16.81], [0.953, 8.394, 18.899], [9.276, 8.757, 16.117], [0.478, 0.61, 14.34], [4.635, 5.239, 14.686], [4.914, 6.547, 18.966], [6.241, 8.112, 14.304], [9.064, 5.148, 18.124], [7.784, 8.991, 15.732], [7.63, 4.103, 12.144], [8.868, 1.204, 18.772], [9.863, 2.76, 13.735], [5.243, 6.511, 15.299]]}, "structure_after_r2SCAN": {"cell_angstrom": [10.5, 10.5, 30.0], "elements": "Si O O Si O O O O O O O O O O Si O O O O Si O Si O Si O O O Si O O Si O Si Si O O O O O Si O O Si Si Si Si Si O O O O O O Si Si O O O Si Si Si Si O O O O O O Si Si O O O O Hf O O Hf Hf O O Hf O O O O O Hf Hf O O Hf Hf O O Hf O O O O O Hf O O O Hf Hf Hf O O Hf O O O Hf O O O O O O O O Hf O Hf Hf Hf Hf O O O O O O O O Hf Hf Hf Hf O O O P Dy O O O O O Dy P O O O O P O P Dy Dy O O O O O O", "tags": "100111110011010010000000101011011001100100010100000110010011110011111001221221222221111112221121211121212221121212221122112211212111221212221111111111111111111111111111", "positions_angstrom": [[5.662, 5.129, 9.99], [6.033, 1.217, 6.442], [3.886, 8.082, 8.757], [3.142, 5.146, 11.936], [1.257, 1.644, 12.266], [10.098, 7.627, 10.645], [10.3, 10.343, 10.011], [6.215, 3.57, 10.091], [4.447, 2.524, 8.168], [1.002, 2.716, 5.405], [3.028, 3.543, 12.153], [7.88, 1.789, 11.364], [8.086, 0.843, 8.127], [1.795, 8.36, 9.97], [3.244, 1.565, 8.698], [6.092, 9.52, 7.974], [1.666, 5.865, 11.707], [9.304, 9.105, 8.176], [6.905, 5.936, 6.17], [1.547, 9.244, 6.008], [5.449, 5.414, 8.42], [9.769, 4.477, 8.637], [0.288, 3.91, 7.537], [2.596, 6.413, 6.132], [6.336, 0.114, 12.503], [10.462, 9.365, 5.729], [7.801, 9.92, 10.308], [6.982, 0.121, 7.144], [3.863, 5.717, 13.307], [4.222, 5.366, 10.725], [2.14, 1.703, 6.02], [9.384, 5.819, 12.054], [7.73, 5.842, 12.06], [4.805, 9.402, 8.945], [7.857, 9.764, 6.075], [8.848, 3.455, 9.554], [8.527, 5.849, 19.903], [8.753, 5.523, 7.947], [1.642, 5.239, 5.533], [2.762, 2.012, 11.729], [5.622, 3.816, 6.269], [9.032, 7.354, 6.113], [8.516, 5.862, 6.383], [7.723, 0.203, 11.716], [4.952, 2.414, 6.617], [10.256, 9.661, 13.351], [9.152, 8.893, 6.541], [4.192, 6.049, 6.112], [2.104, 0.169, 5.468], [2.278, 7.878, 5.426], [9.487, 4.816, 5.522], [2.681, 1.967, 10.124], [0.814, 9.292, 12.2], [5.515, 5.344, 6.785], [2.284, 7.912, 8.509], [5.053, 9.602, 10.532], [2.138, 6.531, 7.686], [2.01, 1.713, 7.656], [8.885, 10.284, 9.16], [0.477, 8.977, 10.654], [0.137, 6.126, 11.086], [7.692, 3.249, 10.682], [3.814, 0.082, 8.536], [1.738, 9.137, 7.612], [0.178, 5.238, 9.736], [8.861, 10.156, 12.707], [6.878, 6.034, 10.626], [3.866, 0.922, 12.174], [4.824, 10.085, 12.078], [0.465, 4.179, 5.947], [3.65, 2.209, 5.67], [4.472, 8.945, 13.107], [7.095, 9.487, 23.948], [1.847, 2.476, 23.966], [2.222, 7.722, 19.798], [1.847, 9.48, 23.954], [4.29, 5.972, 24.015], [7.344, -0.077, 16.627], [5.719, 2.476, 22.474], [9.534, 2.479, 24.012], [7.094, 2.483, 23.942], [0.474, 9.481, 22.482], [9.536, 5.983, 24.006], [3.308, 9.468, 20.044], [7.068, 6.716, 13.185], [3.39, 3.902, 18.113], [8.548, 9.578, 20.22], [7.371, 0.724, 19.909], [7.253, 4.286, 19.892], [1.847, 5.983, 23.964], [4.29, 2.47, 24.01], [0.476, 2.482, 22.491], [2.15, 4.214, 19.904], [9.944, 2.656, 16.57], [9.86, 4.23, 22.196], [10.003, 6.199, 18.532], [1.883, 7.728, 22.002], [0.793, 9.507, 20.35], [5.987, 9.547, 20.234], [1.606, 2.437, 14.586], [7.131, 7.73, 21.997], [4.72, 2.433, 18.744], [9.858, 7.732, 22.19], [9.566, 9.518, 16.574], [1.886, 4.233, 22.009], [8.389, 7.731, 23.579], [3.139, 0.723, 23.587], [10.04, 2.36, 18.678], [3.244, 5.919, 19.888], [7.133, 4.238, 21.993], [4.742, 9.402, 18.42], [4.29, 9.473, 24.012], [0.777, 4.09, 18.421], [9.536, 9.481, 24.005], [8.386, 0.731, 23.576], [7.13, 0.731, 21.99], [8.476, 2.606, 19.892], [6.114, 7.768, 18.365], [9.858, 0.734, 22.192], [4.603, 0.724, 22.191], [5.554, 9.486, 16.416], [6.176, 0.804, 18.218], [4.608, 4.227, 22.199], [3.139, 7.722, 23.588], [5.975, 2.415, 20.364], [7.341, 7.733, 19.908], [8.386, 4.23, 23.579], [2.217, 0.688, 19.893], [5.721, 9.476, 22.48], [3.601, 0.776, 18.271], [3.517, 7.838, 18.137], [8.819, 7.844, 18.551], [1.883, 0.735, 22.002], [4.607, 7.724, 22.197], [5.602, 4.022, 14.094], [7.096, 5.982, 23.958], [0.736, 2.445, 20.362], [0.477, 5.981, 22.487], [5.725, 5.977, 22.485], [3.142, 4.224, 23.592], [10.013, 9.499, 18.755], [6.032, 4.042, 18.332], [7.292, 1.204, 15.29], [0.719, 5.996, 20.252], [0.579, 1.835, 13.686], [1.857, 3.496, 16.459], [0.783, 0.759, 18.411], [3.447, 4.322, 15.345], [3.306, 2.473, 20.21], [10.058, 8.396, 14.345], [6.007, 5.964, 20.312], [7.513, 2.852, 13.99], [9.469, 4.13, 16.288], [0.256, 4.864, 15.924], [8.361, 4.263, 15.283], [9.501, 6.958, 16.314], [0.804, 7.822, 18.361], [9.25, 8.276, 15.701], [0.374, 0.367, 14.225], [4.544, 4.991, 14.572], [4.764, 5.97, 18.289], [5.788, 8.011, 14.53], [8.895, 4.571, 17.682], [7.779, 8.626, 15.342], [7.674, 4.145, 12.069], [8.695, 0.652, 18.247], [9.745, 2.482, 13.507], [5.084, 6.144, 15.451]]}, "notes_on_the_results": {"known_limit": "Where our DFT code holds a lanthanide's 4f shell in the core, it uses pslibrary's PAW files with an added f projector. That projector was set by agreement with VASP, so a repeat in VASP isn't wholly independent. "}, "run_times": ["melt and quench of 2 cells with the learned potential PET-MAD, 64 runs (168 atoms): 2,572 to 6,268 s each on 4 vCPUs (AMD EPYC, Intel Xeon).", "r²SCAN relaxation in our DFT code, 128 runs (168 atoms): 143 to 1,090 s each on 16 vCPUs (AMD EPYC, Intel Xeon).", "HSE06 single point in our DFT code, 4 runs (168 atoms): 658 to 1,428 s each on 16 vCPUs (AMD EPYC, Intel Xeon)."]}